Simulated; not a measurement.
{"formula": "Cs3NaHg2F8", "space_group": "P-3m1", "property": "spin–orbit splittings at the band edges", "method": {"name": "r²SCAN with spin–orbit coupling", "program": "dft", "known_error": "In our tests on 11 semiconductors with no atom heavier than tellurium, r²SCAN's split-off energies were typically 5% under the measured ones (in Carrier and Wei, arXiv:cond-mat/0403409), while its gaps are usually too narrow, and its spin splittings have had only one test against measurement (Sakano et al., arXiv:1205.3005)."}, "notes": ["The bands, and so the gap, were made self-consistent with spin–orbit coupling, with no atom moved.", "The crystal has an inversion, which with time reversal keeps every level twofold, so no band's spins are split.", "The remaining notes are on the crystal's structure and ground state.", "The gap of a halide in r²SCAN is typically 25 to 35% too narrow, by our tests."], "structure": {"cell": {"a": 6.264, "c": 8.602}, "sites": [["Cs", "1a", 0, 0, 0], ["Cs", "2d", "1/3", "2/3", 0.3801], ["Na", "1b", 0, 0, 0.5], ["Hg", "2d", "1/3", "2/3", 0.81], ["F", "2d", "1/3", "2/3", 0.0523], ["F", "6i", 0.1633, 0.8367, 0.6701]], "relaxed_in": "r²SCAN", "starting_structure": "a calculated one from the Alexandria database"}, "values": {"r²SCAN_gap_without_the_coupling_eV": 3.37, "r²SCAN_gap_with_the_coupling_eV": 3.3, "valence_top_at": "A", "conduction_bottom_at": "Γ", "valence_spin_splitting_meV": 0, "valence_spin_splitting_coefficient_α_eV_Å": 0, "conduction_spin_splitting_meV": 0, "conduction_spin_splitting_coefficient_α_eV_Å": 0}, "ground_state": {"method": "r²SCAN", "program": "dft", "energy_above_hull_meV_per_atom": 85, "magnetic_order": "none"}, "notes_on_the_results": {"notes": ["Without the coupling, neither edge is a threefold level that lies clear of the other bands, so no split-off energy is given."]}, "run_times": {"this_property": ["r²SCAN+SOC single point with band energies (14 atoms, 36 k-points, with a search for the band edges over many further k-points): 16 s on 16 vCPUs (Intel Xeon)."]}}